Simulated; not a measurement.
{"formula": "SrAg2Te2", "space_group": "P-3m1", "property": "Seebeck coefficient against doping and temperature", "of": {"carriers": "electrons"}, "method": {"name": "Boltzmann equation at a constant relaxation time, on HSE06's bands with spin–orbit coupling, as our own script fitted them to its levels and r²SCAN's", "program": "The DFT code and BoltzTraP2 26.3.1", "known_error": "In our only tests with gaps over 1 eV in r²SCAN, on three oxides and TiCoSb, whose gaps reach 2.2 eV, it fell short of all 14 measured coefficients, typically by a third."}, "notes": ["BoltzTraP2 interpolated the bands from 85 k-points that symmetry leaves distinct, and misses further points near the edges by about 1 meV.", "Each mass is that of one parabolic band with as many electrons and the same conductivity or Seebeck coefficient.", "The values without an axis are for grains of all orientations side by side.", "While one sign of carrier conducts, the coefficient depends on how the relaxation time changes with energy, and not on its length. The second set of values has scattering in proportion to the density of states, which in doped crystals missed measurements by more, nearly always falling short, and sometimes had the wrong sign.", "Doping only moves the Fermi level in the static crystal's bands, which is crude at 10²¹ per cm³. Phonon drag and polarons are left out, and whether the crystal can be so doped or so heated isn't calculated.", "The remaining notes are on the crystal's structure and ground state.", "r²SCAN+rVV10 puts Cu's and Ag's filled d levels too high, so such a compound's gap is typically 0.6 to 1.1 eV too narrow, and can close.", "With spin–orbit coupling a gap in r²SCAN+rVV10 is usually too narrow, so it needn't be nearer the real one than the gap without."], "caution": "Some of these results are doubtful; see the notes after them.", "structure": {"cell": {"a": 4.661, "c": 7.665}, "sites": [["Ag", "2d", "1/3", "2/3", 0.3789], ["Sr", "1a", 0, 0, 0], ["Te", "2d", "1/3", "2/3", 0.7525]], "relaxed_in": "r²SCAN+rVV10", "starting_structure": "a calculated one from the Open Quantum Materials Database"}, "values": {"net_doping_per_cm3": [1e+18, 1e+19, 1e+20, 1e+21], "seebeck_coefficient_microvolt_per_K": {"300 K": [-246, -89, -25, null], "600 K": [-337, -157, -52, null], "900 K": [-396, -209, -87, null]}, "seebeck_coefficient_with_scattering_by_density_of_states_microvolt_per_K": {"300 K": [-195, -52, -1, null], "600 K": [-279, -104, -4, null], "900 K": [-330, -144, -12, null]}, "seebeck_coefficient_by_axis_microvolt_per_K": {"a": {"300 K": [-245, -89, -24, null], "600 K": [-336, -155, -51, null], "900 K": [-394, -207, -90, null]}, "c": {"300 K": [-247, -91, -28, null], "600 K": [-340, -160, -55, null], "900 K": [-400, -213, -82, null]}}, "conductivity_over_relaxation_time_1e18_per_ohm_m_s": {"300 K": [0.19, 1.7, 11, null], "600 K": [0.17, 1.6, 11, null], "900 K": [0.15, 1.4, 10, null]}, "conductivity_over_relaxation_time_by_axis_1e18_per_ohm_m_s": {"a": {"300 K": [0.18, 1.7, 10, null], "600 K": [0.17, 1.5, 10, null], "900 K": [0.15, 1.4, 9.7, null]}, "c": {"300 K": [0.19, 1.8, 13, null], "600 K": [0.18, 1.7, 12, null], "900 K": [0.16, 1.5, 11, null]}}, "undoped_seebeck_coefficient_microvolt_per_K": {"900 K": -448}, "undoped_seebeck_coefficient_with_scattering_by_density_of_states_microvolt_per_K": {"900 K": -824}, "undoped_seebeck_coefficient_by_axis_microvolt_per_K": {"a": {"900 K": -435}, "c": {"900 K": -472}}, "undoped_conductivity_over_relaxation_time_1e18_per_ohm_m_s": {"900 K": 0.00025}, "undoped_conductivity_over_relaxation_time_by_axis_1e18_per_ohm_m_s": {"a": {"900 K": 0.00025}, "c": {"900 K": 0.00026}}, "undoped_carriers_of_each_sign_per_cm3": {"900 K": 1200000000000000.0}, "fermi_level_above_the_conduction_band_bottom_eV": {"300 K": [0.0, 0.11, 0.41, null], "600 K": [-0.07, 0.08, 0.4, null], "900 K": [-0.16, 0.04, 0.37, null]}, "conductivity_mass_in_electron_masses": {"300 K": [0.15, 0.17, 0.25, null], "600 K": [0.17, 0.18, 0.26, null], "900 K": [0.18, 0.2, 0.27, null]}, "seebeck_mass_in_electron_masses": {"300 K": [0.14, 0.15, 0.18, null], "600 K": [0.15, 0.15, 0.19, null], "900 K": [0.16, 0.16, 0.22, null]}, "highest_power_factor_over_relaxation_time_1e10_W_per_m_K2_s": {"300 K": 1.5, "600 K": 3.9, "900 K": 10}, "doping_at_that_power_factor_per_cm3": {"300 K": 4e+18, "600 K": 1e+19, "900 K": 2e+20}, "seebeck_coefficient_at_that_power_factor_microvolt_per_K": {"300 K": -138, "600 K": -137, "900 K": -82}, "with_a_coefficient_of_at_least_100_microvolt_per_K": {"highest_power_factor_over_relaxation_time_1e10_W_per_m_K2_s": {"900 K": 7.4}, "doping_at_that_power_factor_per_cm3": {"900 K": 6e+19}, "seebeck_coefficient_at_that_power_factor_microvolt_per_K": {"900 K": -101}}, "gap_of_these_bands_eV": 1.51}, "ground_state": {"method": "r²SCAN+rVV10", "program": "dft", "energy_above_hull_meV_per_atom": 21, "magnetic_order": "none"}, "notes_on_the_results": {"notes": ["The bands are r²SCAN's, corrected by a fit to HSE06's own levels at 46 k-points. Near the edges the fit misses a point that is left out of it by about 1 meV, on average.", "The bands have a gap of 1.51 eV, against a gap of 1.21 eV in r²SCAN with spin–orbit coupling.", "Within 0.3 eV of their bottom, the conduction bands have minima at Γ (one valley).", "The undoped values hang on the gap, and the coefficient above all on the assumption that electrons and holes have the same relaxation time. At 900 K they hold only for a perfect crystal, since a real one's defects can outnumber so few carriers. At 900 K the coefficient can be tens of μV/K off, since the sums count no state over 18 kT from the Fermi level. At 300 and 600 K the gap is too wide for the sums to give them.", "A null Seebeck coefficient at one doping is where the Fermi level would lie over 0.5 eV beyond the gap, which wasn't calculated.", "The highest power factor is sought among the dopings of 10¹⁷ to 10²¹ per cm³ that give the coefficient the carriers' own sign, and leave the Fermi level within 0.5 eV of the gap. At 900 K it is still rising at one of those limits. At 900 K its coefficient is under 100 μV/K in size, so the carriers' own conduction of heat would leave a poor thermoelectric.", "The remaining notes are on the crystal's structure and ground state.", "Learned potentials relaxed some other structures of this formula and put them higher, and DFT didn't calculate them, so one may still be lower."]}, "run_times": {"this_property": ["r²SCAN single point, 2 runs (5 atoms): 6 s (75 k-points) and 8 s (320 k-points) on 4 vCPUs (AMD EPYC).", "r²SCAN single point with band energies, 2 runs (5 atoms, 75 k-points): 7 s (bands at 7 k-points) and 11 s (bands at 68 k-points) on 4 vCPUs (AMD EPYC).", "r²SCAN+SOC single point with band energies, 3 runs (5 atoms, 75 k-points): from 11 s (bands at 7 k-points) to 17 s (bands at 19 k-points) on 4 vCPUs (AMD EPYC), summing to 45 s.", "r²SCAN+SOC single point with band energies (5 atoms, 75 k-points, bands at 50 k-points): 8 s on 16 vCPUs (AMD EPYC).", "Gaussian-process model of a hybrid's correction to the bands, 3 runs: 1 s each on 4 vCPUs (Intel Xeon), summing to 3 s.", "HSE06+SOC single point with band energies, 2 runs (5 atoms, 36 k-points, light settings): 69 s (bands at 17 k-points) and 86 s (bands at 22 k-points) on 16 vCPUs (AMD EPYC).", "BoltzTraP2, band interpolation and Boltzmann transport (5 atoms, 6 bands, 85 irreducible k-points): 4 s on 4 vCPUs (Intel Xeon).", "BoltzTraP2, band interpolation and search for valleys (5 atoms, 6 bands, 85 irreducible k-points): 2 s on 4 vCPUs (Intel Xeon).", "Together these used 49 vCPU-minutes."]}}